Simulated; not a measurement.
{"material": "amorphous C₇₃Si₁₉H₈ at 2.901 g/cm³", "family": "covalent amorphous films", "design": {"base": "C", "second": "Si", "second_percent": 19, "third": "H", "third_percent": 8, "fourth": null, "fourth_percent": 0, "packing": 102}, "nominal_atomic_percent": {"C": 73.0, "H": 8.0, "Si": 19.0}, "method": "One cell of this glass, which learned potentials quenched from the melt and DFT then relaxed. One cell's values scatter about the glass's. Springs hindered gas molecules from forming while it was hot, and where there is Si they also hinder any O from bonding to C or H. The density is an input. So fast a quench leaves far more dangling bonds than a real film has, and the composition may really crystallise or unmix. VASP then calculated the cells in r²SCAN+rVV10 at one k-point, without spin. A cell counts as relaxed if no force is over 0.15 eV/Å. A learned potential proposes how the ions follow a strain or a field, and directions in which it slides are pinned. That can leave one cell's modulus a fifth too high. The moduli are Voigt's averages, an upper bound. Neighbours are counted within 0.4 Å of the sum of their covalent radii but not across four-membered rings, and their means are over the atoms other than hydrogen. The mean bond length averages each kind of bond's median, and leaves out bonds to hydrogen. The formation energy is from the elements' crystals and molecules, whose runs had their own cutoff and k-meshes, with no correction. The electrons' responses are plain r²SCAN's. The spectrum is of independent electrons on a finer mesh, with the empty bands raised by HSE06's shift. The index is at 633 nm, from ε∞ in a finite field, with that spectrum's dispersion. A defect's absorption can pull a cell's index below √ε∞.", "check_against_measurements": {"summary": "Against measurements on deposited films, at their measured densities, this method's mean error, and its root-mean-square error in a change, were: Young's modulus 15% high and 31% (9 cases, and 4 with no value); index 31% high and 76% (10 cases, and 7 with no value); dielectric constant κ 4% low and 23% (13 cases, and 1 with no value). Over amorphous materials of all sorts, they were 1% high and 2% for 50 bond lengths, and 1% high and 13% for 53 coordination numbers. The index did no better than predicting no change. No formation energy or thermal conductivity was compared.", "properties": {"Young's modulus": {"bar": "missed, with an error in a change of 31%, against a bar of 22% and 143% for predicting no change", "least_change_taken_as_resolved": "37%"}, "dielectric constant κ": {"bar": "missed, with an error in a change of 23%, against a bar of 15% and 40% for predicting no change", "least_change_taken_as_resolved": "27%"}, "mean bond length": {"bar": "missed, with an error in a change of 2.7% among films, against a bar of 2% and 22% for predicting no change", "least_change_taken_as_resolved": "4%"}, "mean coordination number": {"bar": "missed, with an error in a change of 13% (15% among films), against a bar of 10% and 69% for predicting no change", "least_change_taken_as_resolved": "17%"}}, "failed": {"refractive index": "an error in a change of 76%, against a bar of 3.5% and 18% for predicting no change"}}, "atoms_in_the_cell": {"C": 76, "H": 8, "Si": 20}, "density_g_per_cm3": 2.901, "youngs_modulus_gpa": 336.19, "mean_coordination": 3.604, "mean_bond_length_angstrom": 1.674, "formation_energy_ev_per_atom": 0.51, "pressure_gpa": 17.432, "bulk_modulus_gpa": 247.514, "shear_modulus_gpa": 131.982, "hse06_gap_between_levels_at_gamma_ev": 0.4, "failures": ["It gave no response to a field. Its ε∞ was very uneven or far too large, as a level in the gap can make it, and is left out."], "structure_from_the_learned_potential": {"cubic_cell_side_angstrom": 9.468, "positions_angstrom": {"C": [[2.717, 6.556, 0.821], [8.092, 0.673, 3.021], [5.358, 7.899, 0.924], [0.1, 0.696, 2.807], [9.303, 6.673, 4.691], [6.954, 6.555, 4.58], [0.013, 0.135, 7.788], [3.793, 9.383, 6.217], [0.588, 8.941, 2.048], [9.193, 6.939, 6.053], [6.957, 7.195, 8.825], [9.062, 2.512, 8.246], [7.366, 0.562, 1.727], [7.102, 5.581, 2.066], [8.206, 6.586, 3.892], [1.16, 4.662, 9.375], [8.019, 7.263, 6.645], [0.468, 2.139, 4.868], [6.812, 7.288, 5.865], [7.483, 0.801, 4.195], [4.46, 8.216, 6.947], [3.859, 0.335, 3.66], [5.013, 8.974, 1.712], [8.974, 1.782, 5.992], [1.144, 6.544, 4.177], [8.173, 4.913, 9.463], [8.263, 6.072, 2.595], [5.706, 2.871, 9.315], [4.77, 6.059, 8.701], [1.53, 7.691, 8.343], [3.301, 7.55, 3.005], [2.415, 6.768, 2.26], [7.829, 4.624, 8.06], [3.377, 2.656, 5.146], [5.868, 3.224, 2.258], [1.281, 6.197, 2.798], [5.854, 0.712, 1.52], [4.544, 5.397, 5.782], [8.303, 3.769, 4.945], [6.706, 5.22, 7.487], [6.116, 6.217, 8.304], [5.639, 4.223, 3.35], [5.726, 5.67, 2.681], [4.729, 6.788, 4.982], [5.72, 6.739, 3.794], [9.063, 8.347, 1.116], [5.476, 7.561, 6.034], [8.104, 7.606, 8.067], [6.1, 1.13, 4.421], [0.997, 1.019, 4.006], [8.245, 9.088, 8.097], [6.714, 7.938, 0.485], [3.748, 8.884, 2.443], [1.218, 8.957, 7.698], [7.184, 4.722, 0.945], [8.305, 3.068, 6.161], [3.409, 7.508, 4.5], [8.107, 0.607, 5.529], [7.08, 0.424, 7.844], [2.609, 7.789, 9.411], [5.013, 1.258, 3.542], [5.897, 4.65, 6.362], [2.151, 6.953, 5.047], [0.004, 5.532, 0.434], [9.448, 1.511, 7.377], [7.75, 8.725, 1.105], [2.417, 5.144, 0.445], [8.352, 3.476, 7.477], [6.989, 0.712, 6.501], [5.217, 1.904, 2.26], [3.438, 4.409, 1.146], [9.228, 3.204, 4.107], [5.928, 1.217, 5.775], [3.625, 9.013, 4.866], [6.295, 3.62, 0.979], [0.087, 5.611, 2.03]], "H": [[8.724, 9.182, 5.562], [0.753, 8.204, 2.83], [4.565, 0.462, 8.708], [5.724, 7.74, 3.354], [3.644, 7.457, 6.846], [1.171, 0.111, 4.598], [7.83, 1.332, 1.077], [0.208, 1.523, 2.091]], "Si": [[4.545, 5.994, 1.163], [6.796, 4.642, 4.786], [2.357, 1.58, 0.021], [1.497, 4.601, 7.475], [2.363, 0.811, 7.307], [4.343, 7.853, 8.769], [2.546, 3.945, 2.733], [1.406, 6.758, 6.72], [0.27, 3.753, 2.452], [2.677, 1.775, 3.624], [5.889, 1.052, 9.09], [1.802, 2.718, 6.107], [0.006, 7.216, 9.23], [4.373, 1.757, 6.367], [0.537, 2.916, 0.302], [3.704, 5.146, 7.487], [5.099, 3.401, 7.677], [2.274, 9.167, 1.213], [4.012, 4.196, 4.432], [4.063, 2.719, 0.88]]}}, "structure_relaxed_by_dft": {"cubic_cell_side_angstrom": 9.468, "positions_angstrom": {"C": [[2.714, 6.543, 0.827], [8.099, 0.727, 2.977], [5.369, 7.866, 0.984], [0.128, 0.709, 2.813], [9.304, 6.652, 4.7], [6.956, 6.567, 4.593], [9.419, 0.118, 7.765], [3.795, 9.404, 6.308], [0.586, 8.949, 2.059], [9.197, 6.921, 6.062], [6.951, 7.181, 8.829], [9.049, 2.493, 8.206], [7.376, 0.607, 1.685], [7.091, 5.578, 2.077], [8.208, 6.568, 3.904], [1.126, 4.656, 9.369], [8.025, 7.239, 6.663], [0.506, 2.151, 4.873], [6.822, 7.295, 5.871], [7.433, 0.844, 4.126], [4.5, 8.228, 6.983], [4.009, 0.209, 3.704], [5.03, 8.969, 1.72], [8.944, 1.763, 5.952], [1.141, 6.514, 4.19], [8.147, 4.919, 9.459], [8.259, 6.025, 2.618], [5.752, 2.835, 9.297], [4.76, 6.061, 8.729], [1.522, 7.698, 8.372], [3.294, 7.542, 3.016], [2.433, 6.73, 2.277], [7.82, 4.622, 8.051], [3.348, 2.717, 5.27], [5.836, 3.227, 2.245], [1.281, 6.157, 2.82], [5.858, 0.711, 1.525], [4.549, 5.418, 5.774], [8.298, 3.76, 4.891], [6.693, 5.213, 7.488], [6.118, 6.203, 8.323], [5.608, 4.227, 3.343], [5.711, 5.669, 2.697], [4.729, 6.806, 4.995], [5.714, 6.749, 3.802], [9.059, 8.379, 1.121], [5.494, 7.602, 6.039], [8.104, 7.579, 8.081], [6.076, 1.282, 4.379], [1.05, 1.034, 4.006], [8.192, 9.055, 8.014], [6.702, 7.956, 0.469], [3.775, 8.866, 2.47], [1.171, 8.968, 7.744], [7.17, 4.715, 0.942], [8.298, 3.074, 6.128], [3.4, 7.511, 4.526], [8.07, 0.612, 5.458], [7.018, 0.392, 7.759], [2.59, 7.798, 9.452], [4.872, 1.394, 3.538], [5.882, 4.64, 6.361], [2.142, 6.946, 5.06], [9.459, 5.526, 0.452], [9.387, 1.484, 7.339], [7.758, 8.766, 1.076], [2.392, 5.134, 0.437], [8.368, 3.49, 7.44], [6.953, 0.731, 6.44], [5.178, 1.893, 2.199], [3.436, 4.38, 1.118], [9.259, 3.216, 4.095], [5.947, 1.373, 5.717], [3.67, 9.007, 4.876], [6.289, 3.611, 0.979], [0.08, 5.581, 2.038]], "H": [[8.674, 9.176, 5.473], [0.76, 8.176, 2.81], [4.502, 0.465, 8.78], [5.739, 7.75, 3.354], [3.688, 7.458, 6.895], [1.222, 0.126, 4.605], [7.814, 1.389, 1.018], [0.275, 1.528, 2.086]], "Si": [[4.539, 5.984, 1.171], [6.771, 4.623, 4.774], [2.395, 1.548, 9.417], [1.529, 4.592, 7.515], [2.352, 0.693, 7.236], [4.337, 7.866, 8.813], [2.541, 3.924, 2.712], [1.405, 6.753, 6.741], [0.301, 3.735, 2.426], [2.835, 1.82, 3.716], [5.89, 1.008, 9.073], [1.786, 2.688, 6.188], [0.002, 7.201, 9.248], [4.401, 1.753, 6.394], [0.542, 2.857, 0.275], [3.745, 5.13, 7.492], [5.127, 3.396, 7.697], [2.282, 9.188, 1.237], [3.986, 4.216, 4.447], [4.087, 2.709, 0.829]]}}, "run_times": ["melt and quenches on learned NEPs in LAMMPS, and an anneal on PET-MAD-S 1.6, 6 runs (104 to 109 atoms): 6,170 to 9,405 s each on 4 vCPUs (AMD EPYC).", "r²SCAN+rVV10 relaxation in VASP, 5 runs (104 to 109 atoms): 436 to 913 s each on 16 vCPUs (AMD EPYC).", "r²SCAN response to a field in VASP, 3 runs (104 atoms): 1,032 to 3,889 s each on 16 vCPUs (AMD EPYC).", "r²SCAN+rVV10 force constants in VASP, 2 runs (104 atoms): 482 to 680 s each on 16 vCPUs (AMD EPYC).", "r²SCAN+rVV10 elastic constants in VASP, 5 runs (104 to 109 atoms): 468 to 1,003 s each on 16 vCPUs (AMD EPYC).", "HSE06 levels in VASP, 4 runs (104 to 109 atoms): 67 to 187 s each on 16 vCPUs (AMD EPYC).", "r²SCAN optical spectrum in VASP, 4 runs (104 to 109 atoms): 290 to 433 s each on 16 vCPUs (AMD EPYC).", "r²SCAN+rVV10 force constants in VASP, with no result: 466 s on 16 vCPUs (AMD EPYC).", "a step, with no result: 7,709 s on 16 vCPUs (AMD EPYC).", "r²SCAN response to a field in VASP, with no result: 45 s on 16 vCPUs (AMD EPYC)."]}